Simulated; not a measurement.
{"formula": "NaBaBS3", "space_group": "C2/m", "property": "orbital make-up of the electronic states", "method": {"name": "r²SCAN, with Löwdin's projections of the states", "program": "our DFT code", "known_error": "In our tests on 61 crystals, our DFT code and VASP agreed within 0.05 eV on a centre and 1 point on a share nine times in ten, but another choice of orbitals often changes a share by 10 to 60% of itself, and typically moves a centre by 0.1 eV, or by 0.3 for an early metal's d and 0.7 for a metal's p."}, "notes": ["Our DFT code projects the states on free atoms' orbitals, made orthogonal by Löwdin's method, and our own script averages over energy, so counts and shares are approximate.", "A shell's centre is the mean energy of the middle 80% of its filled states, over all its element's atoms, and its marks are the means around their 10% and 90% points. Its count includes its share of the bonds, so a formally empty shell has one too.", "Energies are from the valence-band top, and states are counted down to −17 eV. A shell may have gaps between its marks, so its centre is a mean and needn't be a level. Weight in a distant band can pull a mark far out, and the centre too.", "The shares of the highest filled and the lowest empty state are means over any states that are degenerate with them. Those within 0.3 eV can differ, since a flatter band nearby can outweigh that state.", "The rest of the states lies in shells that aren't named, such as most elements' outer s, or in no orbital, as between the atoms. Most metals' empty p shells aren't projected on, so their neighbours' counts and shares take in part of that weight.", "The empty d shell of Ba is projected on for the shares, and not for the counts.", "The d shell of Ba is wide enough to take in part of the neighbours' states, so its weight in the filled states can be too high.", "These states are calculated without spin–orbit coupling, which would split Ba 5p.", "The remaining notes are on the crystal's structure and ground state.", "The gap in r²SCAN is typically 20 to 30% too narrow, by our tests."], "values": {"filled_shells": {"Ba 5p": {"electrons_per_atom": 6.0, "centre_eV": -12.28, "lower_mark_eV": -12.9, "upper_mark_eV": -11.7}, "B 2p": {"electrons_per_atom": 2.3, "centre_eV": null, "lower_mark_eV": null, "upper_mark_eV": -2.9}, "S 3p": {"electrons_per_atom": 4.9, "centre_eV": -2.09, "lower_mark_eV": -4.9, "upper_mark_eV": -0.6}}, "shares_within_0.3_eV_of_the_valence_band_top_percent": {"S 3p": 94, "Ba 5d": 4, "the rest": 2}, "shares_within_0.3_eV_of_the_conduction_band_bottom_percent": {"B 2p": 42, "Ba 5d": 28, "S 3p": 18, "the rest": 11}, "shares_of_the_highest_filled_state_percent": {"S 3p": 98, "Ba 5d": 1, "the rest": 1}, "shares_of_the_lowest_empty_state_percent": {"B 2p": 46, "Ba 5d": 29, "S 3p": 16, "the rest": 9}}, "structure": {"cell": {"a": 11.573, "b": 6.745, "c": 7.304, "beta": 103.67}, "sites": [["Na", "2a", 0, 0, 0], ["Na", "2c", 0, 0, 0.5], ["Ba", "4i", 0.3354, 0, 0.2721], ["B", "4i", 0.3324, 0, 0.748], ["S", "4i", 0.1958, 0, 0.8308], ["S", "8j", 0.1, 0.2692, 0.2994]], "relaxed_in": "r²SCAN", "starting_structure": "a calculated one from the Open Quantum Materials Database"}, "ground_state": {"method": "r²SCAN", "program": "our DFT code", "energy_above_hull_meV_per_atom": 0, "magnetic_order": "none"}, "notes_on_the_results": {"notes": ["Part of B 2p lies far down, among the s bands, which pull its lower mark down to −12.5 eV, and can pull its centre too, which comes out at −6.35 eV, so neither is given as a value.", "The highest energy at which Ba 5p holds most of the states is −12.07 eV, with no empty range between that and the next filled states."]}, "run_times": {"this_property": ["Our DFT code, r²SCAN single point with density of states, 2 runs (12 atoms, 100 k-points, 800-point k-mesh for the density of states): 33 to 42 s each on 16 vCPUs (Intel Xeon).", "Of these, the runs added for the analysis of the shells (methods run: r²SCAN) used 11 vCPU-minutes.", "Of these, the runs added for the analysis of the band edges (methods run: r²SCAN) used 8.8 vCPU-minutes.", "A calculation may also rest on runs that weren't added for it."]}}